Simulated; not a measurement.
{"formula": "Y2Pd4Ga3Al", "space_group": "P-4m2", "property": "optical response and colour of a metal", "method": {"name": "r²SCAN", "program": "dft", "known_error": "In our tests on 21 metals, its reflectance near 633 nm missed the measured one by 4 percentage points in the median, but by 19 to 28 in copper, TiN and AuAl₂, and in an earlier test by 38 in VN."}, "notes": ["The spectrum is that of independent particles, without local fields or spin–orbit coupling. The free electrons' damping isn't calculated, but taken as 0.1 eV. The transitions between bands are smeared by 0.1 eV, and their lifetimes, which would smooth peaks and dips, are left out.", "A reflectance is a flat surface's at normal incidence, and the colour is that of its mirror reflection in daylight. They and ε are means over polarisations. The film is free-standing and has that mean ε, and the sunlight is AM1.5G. The sphere is far smaller than the wavelength, and a value for a range is a mean over photon energy. The dip is the lowest clear local minimum from 390 to 750 nm, and its place is only rough.", "The lowest plasmon is taken as the first energy at which ε₁ rises through zero with an ε₂ under 2, or under 5 if that zero is sharp. The strongest peak of energy loss can lie far higher. Over 8 eV ε₁ often grazes zero, so the plasmon can be many eV wide, and another zero could have counted. Its energy hasn't been tested against measurement."], "structure": {"cell": {"a": 4.085, "c": 10.925}, "sites": [["Y", "2g", 0, 0.5, 0.2541], ["Pd", "1a", 0, 0, 0], ["Pd", "1b", 0.5, 0.5, 0], ["Pd", "2g", 0, 0.5, 0.639], ["Ga", "1c", 0.5, 0.5, 0.5], ["Ga", "2g", 0, 0.5, 0.8654], ["Al", "1d", 0, 0, 0.5]], "relaxed_in": "r²SCAN", "starting_structure": "a calculated one from the Alexandria database"}, "values": {"unscreened_plasma_energy_of_free_electrons_eV": 4.68, "least_unscreened_plasma_energy_over_polarisations_eV": 3.36, "polarisation_of_plasmon_and_onset": "across c", "lowest_plasmon_eV": 13.61, "interband_onset_eV": null, "reflectance_percent": {"450 nm": 39, "550 nm": 55, "633 nm": 68, "650 nm": 69}, "permittivity_at_633_nm": {"ε1": -9.4, "ε2": 9.5}, "dip_in_reflectance": {"wavelength_nm": 420, "reflectance_percent": 36}, "interband_ε2": {"0.5 eV": 106, "0.75 eV": 52, "1 eV": 34, "1.25 eV": 25, "1.5 eV": 16, "2 eV": 8.8, "3 eV": 7.4, "5 eV": 6.5}, "plasmonic_quality_−ε1/ε2_at_633_nm": 0.99, "colour_CIELAB": {"L*": 80, "a*": 5, "b*": 17, "C*": 18}, "sunlight_absorbed_by_an_opaque_piece_percent": 34, "daylight_through_a_10_nm_film_percent": 44, "width_of_hyperbolic_range_eV": 0.0, "absorption_of_a_small_sphere_in_water_um2_per_um3": {"400 to 700 nm": 28, "700 to 1350 nm": 4.3}, "mean_interband_ε2_from_800_to_2500_nm": 41}, "ground_state": {"method": "r²SCAN", "program": "dft", "energy_above_hull_meV_per_atom": 39, "magnetic_order": "none"}, "notes_on_the_results": {"notes": ["The free electrons' plasma energy is 4.68 eV (5.2 across c and 3.4 along c). The plasmon is given for light polarised across c, where the crystal conducts best. That polarisation's ε₁ first rises through zero at 3.78 eV, but with an ε₂ of 7.2 that is too damped to count as a plasmon. The lowest zero that is sharp, or has little loss, is the plasmon at 13.61 eV.", "Up to 8 eV, the mean ε₂ of the transitions between bands has a local peak of 9.5 at 3.8 eV. For light polarised across c, the ε₂ of the transitions between bands is already over 1 at 0.3 eV, the lowest energy that is looked at, so no onset is given. A clear window, in which it stays under 1 just above the plasmon, is looked for only where the plasmon lies under 5 eV.", "At 633 nm, depending on the polarisation, it reflects 65% across c and 73% along c, a contrast of 8 points.", "The absorption of a small sphere of it in water has no strong, clear peak between 0.5 and 5 eV, but rises to 69 μm² per μm³ by 5 eV. The sphere's plasmon needs ε₁ near −3.5 and a small ε₂.", "From 2.67 eV to 3.78 eV, ε₁ is negative for one polarisation and positive for another, and that is the widest of several such stretches. But to count as hyperbolic it has to be larger in size than ε₂ in both, and no such range is 0.05 eV wide. Within that stretch it comes nearest at 2.76 eV, where ε is −2.2 + 8.4i across c and 1.2 + 4.7i along c."]}, "run_times": {"this_property": ["r²SCAN single point with independent-particle optics (10 atoms, 324 k-points, 162-point k-mesh for the optics, 155 bands, k·p interpolation between the k-points): 2.5 min on 4 vCPUs (AMD EPYC)."]}}